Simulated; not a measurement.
{"formula": "CuSO4", "space_group": "Pnma", "property": "relaxed structure and ground state", "method": {"name": "r²SCANh", "program": "dft", "in_general": "The crystal is relaxed with density functional theory in a plane-wave PAW code, using r²SCANh, a hybrid of r²SCAN with a tenth of exact exchange, with spin. DFT starts from a learned potential's guess (PET-MAD or PET-OMat) where that lies near the starting structure, and from the starting structure too where the guess goes far. A few collinear magnetic orders are tried wherever a moment survives, and the relaxation keeps the starting symmetry unless such an order lowers it. All this is at 0 K, for perfectly ordered crystals, without zero-point energy, spin–orbit coupling, a Hubbard U or long-range dispersion forces. Here r²SCAN relaxes each crystal first and searches its magnetic orders. r²SCANh then relaxes it again on a coarser k-mesh, and its energy is corrected to the usual mesh by the change that r²SCAN shows between the two. That leaves an error of about 2 meV per atom in an insulator, and up to 20 in a metal. Where both functionals give a crystal no moments and a gap of over 0.15 eV, and r²SCAN shows that the coarser mesh displaces its structure, that is corrected in the same way."}, "values": {"volume_Å3_per_atom": 11.27, "density_g_per_cm3": 3.92, "formation_energy_eV_per_atom": -1.277, "band_gap_eV": 2.82, "least_direct_gap_eV": 2.94, "magnetic_order": "antiferromagnetic", "net_spin_moment_μB_per_formula_unit": 0.0, "largest_atomic_spin_moment_μB": 0.77}, "structure": {"cell": {"a": 8.38, "b": 6.661, "c": 4.846}, "sites": [["Cu", "4a", 0, 0, 0], ["S", "4c", 0.1836, 0.25, 0.4482], ["O", "4c", 0.1296, 0.25, 0.7323], ["O", "4c", 0.3647, 0.25, 0.4358], ["O", "8d", 0.1328, 0.0663, 0.3066]], "relaxed_in": "r²SCANh", "starting_structure": "a measured one from the Crystallography Open Database", "before_relaxation": {"space_group": "Pnma", "cell": {"a": 8.409, "b": 6.709, "c": 4.833}, "sites": [["Cu", "4a", 0, 0, 0], ["S", "4c", 0.1836, 0.25, 0.4498], ["O", "4c", 0.1293, 0.25, 0.7353], ["O", "4c", 0.3646, 0.25, 0.4385], ["O", "8d", 0.1328, 0.0674, 0.3083]]}}, "measured": ["Measured at an unlisted temperature: a = 8.409 Å, b = 6.709 Å and c = 4.833 Å (Wildner and Giester, Mineralogy and Petrology, 1988; COD 9009830). The relaxed volume is 0.8% smaller. In the measured cell, the relaxed fractional coordinates put every atom within 0.02 Å of its measured place."], "notes_on_the_results": {"notes": ["Relaxed CuSO₄: space group Pnma, 24 atoms in the primitive cell, 11.27 Å³ per atom, 3.92 g/cm³", "Neighbours: Cu has 6 O (2 at 1.91, 2 at 2.04 and 2 at 2.37 Å) [CuO₆ octahedron, uneven bonds, angles 76 to 104°]. S has 4 O (1 at 1.45, 2 at 1.47 and 1 at 1.52 Å). O1 has 1 S at 1.45 Å and 2 Cu at 2.37 Å. O2 has 1 S at 1.52 Å and 2 Cu at 2.04 Å. O3 has 1 S at 1.47 Å and 1 Cu at 1.91 Å (S–O–Cu 137°). The shortest Cu–Cu distance is 3.33 Å.", "Formation energy: −1.277 eV per atom, from fcc Cu (space group Fm-3m), orthorhombic S₈ (space group Fddd) and O₂ molecules.", "Magnetism: antiferromagnetic, with no net moment. Spins are opposed in all of the Cu–Cu pairs at 3.33 Å. The spins form alternating (010) layers, 3.3 Å apart. The moments within atomic spheres, whose radii are about 0.4 of each atom's shortest bond and so grow with it, are Cu ±0.77 μB. r²SCAN searched the magnetic orders from 16 collinear starts, and its best with opposed spins was then relaxed in r²SCANh, as were parallel spins. In r²SCANh it lies 8.4 meV per Cu below them. In r²SCAN itself, the best order with opposed spins lies 14.6 meV per Cu below parallel spins.", "r²SCAN had relaxed the crystal to 11.35 Å³ per atom.", "Band gap (r²SCANh): 2.82 eV, indirect, from a point near k = (0.04, 0.03, 0.43) to the zone-boundary point k = (0, 0.5, 0). The least direct gap is 2.94 eV, at Γ. On this structure r²SCAN's gap is 1.13 eV, and its least direct gap is 1.26 eV. Here k is in the reciprocal axes of the conventional cell."]}, "run_times": {"this_calculation": ["r²SCAN single point, 9 runs (24 atoms): from 9 s (54 k-points, light settings) to 40 s (48 k-points, spin-polarised, light settings) on 4 vCPUs (AMD EPYC), summing to 4.2 min.", "r²SCAN single point, 19 runs (spin-polarised): from 7 s (24 atoms, 54 k-points, light settings) to 46 s (24 atoms, 144 k-points) on 16 vCPUs, summing to 7.3 min.", "r²SCAN relaxation, 2 runs (24 atoms, spin-polarised): 70 s (36 k-points, 7 steps) and 2.6 min (72 k-points, 9 steps) on 16 vCPUs (Intel Xeon).", "r²SCANh single point, 4 runs (24 atoms, 24 k-points, spin-polarised): 82 s to 3.4 min each on 16 vCPUs, summing to 10 min.", "PBEsol+U single point, 5 runs (24 atoms, 12 k-points, spin-polarised): 9 to 33 s each on 4 vCPUs (AMD EPYC), summing to 78 s.", "PBEsol+U search for the lowest filling of the orbitals, 2 runs (24 atoms, 12 k-points, spin-polarised, light settings): 9 to 50 s each on 4 vCPUs (AMD EPYC).", "r²SCANh relaxation, 2 runs (24 atoms, 24 k-points, spin-polarised): 6.8 min (6 steps) and 9.3 min (7 steps) on 16 vCPUs (AMD EPYC).", "r²SCAN single point with band energies, 2 runs (24 atoms, 144 k-points, spin-polarised): 37 s (bands at 49 k-points) and 69 s (bands at 96 k-points) on 16 vCPUs.", "r²SCANh single point with band energies (24 atoms, 32 k-points, bands at 2 k-points, spin-polarised): 2.5 min on 16 vCPUs (AMD EPYC).", "Together these used 12 vCPU-hours."]}}